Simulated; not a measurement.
{"formula": "Cu7Ag", "space_group": "P4/mmm", "property": "orbital make-up of the electronic states", "method": {"name": "r²SCAN, with Löwdin's projections of the states", "program": "our DFT code", "known_error": "In our tests on 61 crystals, our DFT code and VASP agreed within 0.05 eV on a centre and 1 point on a share nine times in ten, but another choice of orbitals often changes a share by 10 to 60% of itself, and typically moves a centre by 0.1 eV, or by 0.3 for an early metal's d and 0.7 for a metal's p."}, "notes": ["Our DFT code projects the states on free atoms' orbitals, made orthogonal by Löwdin's method, and our own script averages over energy, so counts and shares are approximate.", "A shell's centre is the mean energy of the middle 80% of its filled states, over all its element's atoms, and its marks are the means around their 10% and 90% points. Its count includes its share of the bonds, so a formally empty shell has one too.", "Energies are from the Fermi level, and states are counted down to −12 eV. A shell may have gaps between its marks, so its centre is a mean and needn't be a level. Weight in a distant band can pull a mark far out, and the centre too.", "Densities of states are of both spins, and are converged to about 5%, except beside narrow peaks and in dips. Those at the Fermi level are averaged over about 0.1 eV, so beside a steep edge they take in its tail."], "caution": "Some of these results are doubtful; see the notes after them.", "values": {"filled_shells": {"Cu 3d": {"electrons_per_atom": 9.8, "centre_eV": -2.94, "lower_mark_eV": -4.5, "upper_mark_eV": -1.8}, "Ag 4d": {"electrons_per_atom": 9.8, "centre_eV": -5.29, "lower_mark_eV": -6.7, "upper_mark_eV": -3.2}}, "states_at_the_fermi_level_per_eV_per_atom": 0.29, "mean_states_per_eV_per_atom_in_ranges_from_the_fermi_level": {"−1.5 to 0 eV": 0.33, "−0.3 to 0 eV": 0.29, "0 to 0.3 eV": 0.28, "0 to 1.5 eV": 0.26}, "shares_at_the_fermi_level_percent": {"Cu 3d": 30, "Ag 4d": 2, "the rest": 68}, "states_at_the_fermi_level_per_eV_per_atom_of_its_element": {"Cu 3d": 0.097, "Ag 4d": 0.051}}, "structure": {"cell": {"a": 2.639, "c": 14.022}, "sites": [["Cu", "1a", 0, 0, 0], ["Cu", "2g", 0, 0, 0.238], ["Cu", "2h", 0.5, 0.5, 0.119], ["Cu", "2h", 0.5, 0.5, 0.3568], ["Ag", "1b", 0, 0, 0.5]], "relaxed_in": "r²SCAN", "starting_structure": "a calculated one from the Open Quantum Materials Database"}, "ground_state": {"method": "r²SCAN", "program": "our DFT code", "energy_above_hull_meV_per_atom": 50, "magnetic_order": "none"}, "notes_on_the_results": {"notes": ["Within 1.5 eV of the Fermi level the density of states, per eV and atom and averaged over about 0.1 eV, is highest (0.74) at the lower end of that range. Within 1.5 eV of the Fermi level it is lowest (0.24) at +1.45 eV.", "The rest of the states lies in shells that aren't named, such as most elements' outer s, or in no orbital, as between the atoms. At the Fermi level it is so large that the named shells are a poor description. Most metals' empty p shells aren't projected on, so their neighbours' counts and shares take in part of that weight."]}, "run_times": {"this_property": ["Our DFT code, r²SCAN single point with density of states (8 atoms, 507 k-points, 3,125-point k-mesh for the density of states): 12 s on 16 vCPUs (AMD EPYC)."]}}